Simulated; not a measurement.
{"formula": "YZr2", "space_group": "Cmcm", "property": "electric field gradients and quadrupole couplings", "method": {"name": "r²SCAN", "program": "dft", "known_error": "In our tests on 74 crystals, 83 quadrupole couplings of various elements lay typically 10% from the measured ones, and within 25% four times in five, though small ones can be far off."}, "notes": ["The gradients are for atoms at rest. Vzz is the tensor's principal value of largest size. A coupling is the size of eQVzz/h, for the isotope's tabulated quadrupole moment Q (Stone, IAEA, INDC(NDS)-0833, 2021)."], "caution": "Some of these results are doubtful; see the notes after them.", "values": {"sites": {"Y": {"Vzz_1e21_V_per_m2": -4.88, "asymmetry": 0.96}, "Zr": {"Vzz_1e21_V_per_m2": 3.26, "asymmetry": 0.44, "Vzz_axis": "along c", "isotope": "91Zr", "quadrupole_coupling_size_MHz": 13.9, "highest_NQR_line_MHz": 4.02}}}, "structure": {"cell": {"a": 10.427, "b": 5.747, "c": 5.247}, "sites": [["Y", "4c", 0, 0.1897, 0.25], ["Zr", "8g", 0.1824, 0.6573, 0.25]], "relaxed_in": "r²SCAN", "starting_structure": "a calculated one from the Open Quantum Materials Database"}, "ground_state": {"method": "r²SCAN", "program": "dft", "energy_above_hull_meV_per_atom": 72, "magnetic_order": "none"}, "notes_on_the_results": {"notes": ["At Y, a coarser mesh of k-points may change the gradient by up to a quarter, or by 0.04 × 10²¹ V/m² where it is small.", "Where the asymmetry is near 1, Vzz's sign and axis say little."]}, "run_times": {"this_property": ["r²SCAN single point with electric field gradients (6 atoms, 2,592 k-points): 14 s on 16 vCPUs (Intel Xeon).", "r²SCAN single point with electric field gradients (6 atoms, 1,152 k-points): 19 s on 4 vCPUs (Intel Xeon).", "Together these used 5.0 vCPU-minutes."]}}